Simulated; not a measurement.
{"material": "amorphous SiO₂/largely crystalline HfO₂ with an oxide layer of 75% Tb and 25% Y", "family": "dipole layers between amorphous silica and largely crystalline hafnia", "design": {"dopant": "Tb", "codopant": "Y", "share": 25}, "added_cations_1e14_per_cm2": {"Tb": 5.44, "Y": 1.81}, "method": "Learned potentials made this structure. NEP89 quenched the two films, and PET-MAD relaxed them, and then, with every mass set to 25 u, melted the middle of the stack at 5000 K, held it at 3200 K for 4.5 ps, cooled it to 1400 K in 9 ps and then to 100 K, and relaxed it. r²SCAN in our DFT code at 500 eV (PAW, Γ point, dipole correction) then relaxed it for up to 12 steps, towards 0.12 eV/Å. Atoms tagged 0 stayed where the potentials put them, and those tagged 2 moved as one body. The undoped stacks' and crystalline oxides' values were calculated beforehand in our DFT code, with the same PAW files. A threshold shift is the vacuum step of a blank, which is the same stack with a layer of HfO₂, less this stack's. The learned potential is poor for open 4f shells, so it melted Y in place of Tb, and only the DFT relaxation tells the two apart. There Tb is trivalent, with its 4f electrons held in the core, so their levels are left out of the gap.", "check_against_measurements": "This method missed its check: for six elements, differences between mean shifts were 0.32 V off, where 0.25 was allowed and predicting no change gives 0.44. That supports a large change's direction, and not its size. The other quantities are unchecked. No measured shift was compared for Tb. Measured with Y alone, in other stacks: −0.14 V for 0.1 nm of its oxide, and −0.22 V for 0.7 nm (Zheng et al., IEEE Transactions on Electron Devices, 2022).", "limits": "There is no silicon channel, gate metal or fixed charge, and the layer was put at the interface by hand. The potentials have no explicit long-range electrostatics. PET-MAD's energies favour large dipoles more than r²SCAN's do, so it probably exaggerates differences between layers. The slab's free faces can set its gap. The melt's height is fixed by an assumed volume for each oxide, which the added thickness mostly repeats.", "note": "This is one small glass. Its step scatters from glass to glass by 0.6 to 1.2 V, depending on the layer, so only the mean of many is a prediction. A state's shares are as our DFT code divides it among the atoms, and another division would give other shares.", "caution": "Some of these results are doubtful; see the notes after them.", "zero_of_the_shifts": "The blank only adds HfO₂ to HfO₂, which should shift nothing, yet its vacuum step lies 0.26 ± 0.05 V from that of the stack with no layer, for an unknown cause. So the zero of these shifts is unsure by about that much, and those from the blank were mostly more negative than the measured ones.", "threshold_shift_of_all_cells_V": {"mean": -0.45, "standard_error": 0.07, "cells": 126, "mean_from_the_stack_with_no_layer": -0.193}, "r2SCAN": {"vacuum_step_hafnia_less_silica_eV": -0.878, "slab_gap_eV": 4.468, "highest_filled_state_shares": {"Si": 0.03, "O": 0.95, "Hf": 0.0, "Y": 0.0, "Tb": 0.02}, "lowest_empty_state_shares": {"Si": 0.0, "O": 0.4, "Hf": 0.6, "Y": 0.0, "Tb": 0.0}, "threshold_shift_V": -0.648, "largest_force_left_eV_per_angstrom": 0.051, "dopants": {"Tb": {"effective_coordination_number": 5.27, "oxygen_bond_angstrom": 2.264, "share_of_its_oxygens_on_Si": 0.43, "share_of_its_oxygens_on_Hf": 0.57}, "Y": {"effective_coordination_number": 4.99, "oxygen_bond_angstrom": 2.262, "share_of_its_oxygens_on_Si": 0.4, "share_of_its_oxygens_on_Hf": 0.5}}, "Si_O_Si_bridges": 42, "oxygens_on_one_Si": 12, "O_O_bonds": 0}, "structure_from_the_learned_potentials": {"cell_angstrom": [10.5, 10.5, 30.0], "elements": "Si Si O O Si O Si O Si Si O O O O O O Si O O Si O O Si O O O O O Si O O O O Si O O Si Si O O Si O Si Si O O Si Si O O O O O O Si O O O O O O O Si O O Si O Si Si O O Si O O O Hf Hf O Hf Hf O Hf Hf O O O O O O Hf O O O O O O O O O Hf Hf O O O Hf Hf O O O Hf O O O O Hf O Hf O O Hf Hf O Hf Hf Hf Hf O O O O O Hf O Hf O O O O O Hf O O O Hf Y O O O O O Tb O O Y Tb Tb O Tb O O O Tb O Tb", "tags": "10101111000111100010000110110000000110011110001110101001110001100001000111221222111212212211122122212112111212222121112212112121112222112121112211111111111111111111", "positions_angstrom": [[5.544, 5.166, 14.378], [3.743, 7.962, 6.499], [4.693, 4.384, 15.541], [6.683, 7.696, 8.394], [4.423, 7.462, 15.798], [1.22, 7.823, 9.813], [3.797, 9.886, 12.067], [2.719, 5.636, 9.555], [7.82, 4.75, 7.552], [2.595, 2.684, 7.828], [5.491, 1.182, 6.665], [0.584, 4.044, 18.73], [4.546, 5.179, 13.07], [4.537, 1.477, 15.448], [4.443, 0.513, 11.055], [7.615, 5.301, 9.07], [2.109, 6.927, 8.808], [10.08, 1.79, 8.665], [6.453, 9.592, 10.343], [6.416, 6.373, 9.278], [4.412, 10.348, 8.627], [3.906, 3.559, 8.148], [4.159, 0.345, 7.091], [9.984, 7.282, 13.04], [4.816, 8.614, 12.131], [9.396, 4.462, 7.388], [4.637, 2.61, 12.956], [6.476, 0.737, 13.819], [6.806, 7.455, 6.782], [1.114, 6.364, 7.676], [6.284, 1.548, 9.162], [2.072, 2.208, 9.265], [2.573, 7.153, 5.647], [4.028, 4.717, 9.268], [5.128, 5.672, 8.616], [7.372, 8.256, 12.576], [10.442, 8.813, 9.712], [6.64, 1.864, 7.596], [7.368, 5.939, 6.526], [2.289, 3.862, 12.372], [0.982, 2.961, 12.818], [9.596, 8.086, 15.822], [9.021, 8.441, 12.563], [9.496, 8.738, 6.854], [3.752, 9.564, 6.199], [1.523, 3.654, 7.155], [5.008, 1.351, 13.891], [0.702, 1.491, 9.791], [4.376, 4.046, 10.706], [0.493, 5.216, 5.459], [6.227, 6.881, 10.776], [6.892, 3.44, 7.319], [5.631, 6.729, 14.925], [9.544, 8.254, 8.415], [1.056, 6.641, 6.084], [9.483, 8.831, 11.024], [0.596, 10.34, 9.817], [0.48, 2.021, 11.339], [3.296, 7.754, 8.063], [2.926, 1.389, 6.938], [8.011, 1.134, 7.199], [1.466, 1.702, 13.688], [3.928, 3.908, 12.273], [10.473, 7.84, 5.902], [5.292, 7.533, 6.166], [9.605, 1.288, 7.171], [10.063, 10.273, 6.789], [5.449, 0.278, 9.801], [0.107, 3.94, 6.451], [7.954, 8.522, 6.312], [10.096, 2.412, 6.062], [6.228, 8.367, 11.407], [7.741, 10.152, 16.716], [8.595, 9.193, 20.589], [1.955, 4.05, 22.724], [8.674, 0.548, 24.106], [8.044, 1.539, 17.753], [4.673, 7.554, 22.53], [3.428, 0.551, 24.116], [6.089, 2.3, 23.005], [0.901, 6.035, 16.307], [1.876, 9.13, 19.17], [2.002, 2.558, 19.14], [9.925, 4.053, 22.52], [0.59, 2.371, 20.919], [9.924, 0.551, 22.524], [4.724, 2.304, 24.482], [5.964, 9.338, 20.894], [4.674, 0.554, 22.528], [0.841, 5.801, 23.006], [9.475, 1.836, 16.38], [10.237, 3.688, 13.502], [3.129, 2.351, 17.539], [9.923, 7.552, 22.521], [1.954, 7.552, 22.726], [0.624, 9.188, 20.813], [9.972, 2.303, 24.48], [7.532, 9.302, 24.53], [7.531, 5.796, 24.535], [7.398, 9.263, 18.988], [6.089, 9.301, 23.008], [6.986, 4.534, 14.162], [3.562, 2.065, 20.338], [2.281, 2.301, 24.541], [9.703, 7.381, 20.371], [9.982, 0.564, 20.323], [2.901, 7.355, 19.651], [2.282, 9.301, 24.54], [8.539, 5.553, 20.07], [3.426, 7.551, 24.117], [7.203, 0.55, 22.714], [4.674, 4.058, 22.53], [1.954, 0.551, 22.727], [3.688, 9.725, 19.78], [0.841, 2.3, 23.009], [6.003, 2.376, 20.947], [4.919, 2.977, 16.814], [5.553, 5.828, 20.702], [9.973, 9.297, 24.48], [8.678, 7.547, 24.107], [9.899, 4.059, 20.334], [7.53, 2.298, 24.529], [5.021, 0.657, 20.393], [4.682, 7.751, 20.359], [0.84, 9.3, 23.009], [9.711, 6.68, 17.138], [7.204, 4.051, 22.715], [5.574, 3.968, 18.565], [1.183, 0.652, 19.201], [8.859, 2.287, 19.57], [7.2, 7.548, 22.722], [3.426, 4.05, 24.116], [9.972, 5.798, 24.477], [8.677, 4.048, 24.105], [0.461, 5.798, 20.939], [3.117, 7.861, 14.904], [4.723, 5.801, 24.492], [1.715, 9.477, 17.232], [2.28, 5.801, 24.536], [4.706, 3.907, 20.4], [6.909, 2.654, 16.569], [8.45, 7.555, 18.533], [4.725, 9.303, 24.486], [6.086, 5.798, 23.013], [6.993, 9.442, 14.85], [9.112, 9.776, 13.507], [3.948, 0.113, 13.528], [3.984, 6.624, 17.093], [5.943, 7.788, 18.82], [0.473, 7.386, 18.725], [8.65, 3.654, 15.161], [8.387, 5.232, 16.858], [6.387, 0.586, 18.856], [10.172, 10.184, 16.342], [3.098, 10.105, 15.615], [2.215, 5.869, 18.175], [9.254, 10.401, 18.538], [6.894, 5.782, 18.584], [2.293, 9.482, 11.891], [1.119, 9.676, 14.683], [5.072, 8.976, 15.994], [0.626, 0.023, 12.728], [2.993, 4.397, 19.577], [0.991, 7.434, 14.585]]}, "structure_after_r2SCAN": {"cell_angstrom": [10.5, 10.5, 30.0], "elements": "Si Si O O Si O Si O Si Si O O O O O O Si O O Si O O Si O O O O O Si O O O O Si O O Si Si O O Si O Si Si O O Si Si O O O O O O Si O O O O O O O Si O O Si O Si Si O O Si O O O Hf Hf O Hf Hf O Hf Hf O O O O O O Hf O O O O O O O O O Hf Hf O O O Hf Hf O O O Hf O O O O Hf O Hf O O Hf Hf O Hf Hf Hf Hf O O O O O Hf O Hf O O O O O Hf O O O Hf Y O O O O O Tb O O Y Tb Tb O Tb O O O Tb O Tb", "tags": "10101111000111100010000110110000000110011110001110101001110001100001000111221222111212212211122122212112111212222121112212112121112222112121112211111111111111111111", "positions_angstrom": [[5.661, 5.253, 14.288], [3.743, 7.962, 6.499], [4.839, 4.472, 15.47], [6.683, 7.696, 8.394], [4.577, 7.543, 15.733], [1.223, 7.823, 9.811], [3.832, 9.912, 12.051], [2.719, 5.634, 9.556], [7.82, 4.75, 7.552], [2.595, 2.684, 7.828], [5.491, 1.182, 6.665], [0.802, 4.138, 18.624], [4.613, 5.236, 13.015], [4.699, 1.54, 15.382], [4.461, 0.535, 11.032], [7.615, 5.301, 9.07], [2.109, 6.927, 8.808], [10.08, 1.79, 8.665], [6.468, 9.592, 10.319], [6.416, 6.373, 9.278], [4.412, 10.348, 8.627], [3.906, 3.559, 8.148], [4.159, 0.345, 7.091], [10.029, 7.279, 12.975], [4.846, 8.639, 12.119], [9.396, 4.462, 7.388], [4.737, 2.659, 12.905], [6.564, 0.753, 13.692], [6.806, 7.455, 6.782], [1.114, 6.364, 7.676], [6.284, 1.548, 9.162], [2.072, 2.208, 9.265], [2.573, 7.153, 5.647], [4.028, 4.717, 9.268], [5.128, 5.672, 8.616], [7.414, 8.279, 12.541], [10.458, 8.824, 9.701], [6.64, 1.864, 7.596], [7.368, 5.939, 6.526], [2.372, 3.873, 12.331], [1.054, 2.989, 12.769], [9.784, 8.083, 15.744], [9.062, 8.442, 12.539], [9.496, 8.738, 6.854], [3.752, 9.564, 6.199], [1.523, 3.654, 7.155], [5.113, 1.392, 13.817], [0.709, 1.492, 9.78], [4.435, 4.053, 10.679], [0.493, 5.216, 5.459], [6.236, 6.888, 10.774], [6.892, 3.44, 7.319], [5.76, 6.822, 14.815], [9.544, 8.254, 8.415], [1.056, 6.641, 6.084], [9.507, 8.884, 11.009], [0.63, 10.343, 9.786], [0.507, 2.042, 11.313], [3.296, 7.754, 8.063], [2.926, 1.389, 6.938], [8.011, 1.134, 7.199], [1.518, 1.732, 13.644], [4.004, 3.945, 12.246], [10.473, 7.84, 5.902], [5.292, 7.533, 6.166], [9.605, 1.288, 7.171], [10.063, 10.273, 6.789], [5.46, 0.278, 9.79], [0.107, 3.94, 6.451], [7.954, 8.522, 6.312], [10.096, 2.412, 6.062], [6.252, 8.376, 11.397], [7.913, 10.186, 16.652], [8.849, 9.306, 20.495], [2.216, 4.153, 22.618], [8.936, 0.652, 23.999], [8.244, 1.622, 17.665], [4.934, 7.658, 22.424], [3.689, 0.654, 24.009], [6.35, 2.404, 22.899], [1.112, 6.081, 16.223], [2.115, 9.221, 19.09], [2.227, 2.656, 19.068], [10.187, 4.156, 22.413], [0.825, 2.484, 20.82], [10.186, 0.655, 22.417], [4.985, 2.407, 24.375], [6.223, 9.432, 20.784], [4.935, 0.658, 22.421], [1.103, 5.904, 22.899], [9.626, 1.866, 16.246], [10.329, 3.764, 13.422], [3.302, 2.49, 17.438], [10.184, 7.655, 22.414], [2.215, 7.656, 22.619], [0.875, 9.281, 20.716], [10.233, 2.407, 24.373], [7.793, 9.405, 24.423], [7.793, 5.9, 24.428], [7.628, 9.348, 18.897], [6.35, 9.404, 22.901], [7.094, 4.617, 14.054], [3.817, 2.144, 20.216], [2.542, 2.404, 24.434], [9.946, 7.481, 20.278], [10.216, 0.665, 20.218], [3.136, 7.449, 19.58], [2.544, 9.405, 24.434], [8.776, 5.654, 19.973], [3.688, 7.654, 24.011], [7.465, 0.654, 22.608], [4.935, 4.162, 22.424], [2.215, 0.654, 22.621], [3.948, 9.809, 19.654], [1.102, 2.404, 22.903], [6.251, 2.468, 20.841], [5.103, 3.062, 16.72], [5.8, 5.925, 20.586], [10.234, 9.4, 24.374], [8.939, 7.65, 24.0], [10.134, 4.16, 20.238], [7.792, 2.402, 24.422], [5.265, 0.748, 20.293], [4.922, 7.855, 20.25], [1.101, 9.403, 22.902], [9.942, 6.719, 17.073], [7.465, 4.154, 22.609], [5.766, 4.056, 18.453], [1.422, 0.746, 19.135], [9.094, 2.389, 19.461], [7.462, 7.652, 22.615], [3.688, 4.154, 24.01], [10.234, 5.901, 24.37], [8.938, 4.151, 23.998], [0.707, 5.898, 20.823], [3.26, 7.938, 14.865], [4.985, 5.905, 24.385], [1.844, 9.578, 17.17], [2.542, 5.905, 24.43], [4.942, 3.992, 20.303], [7.09, 2.719, 16.467], [8.689, 7.653, 18.445], [4.987, 9.407, 24.38], [6.348, 5.902, 22.906], [7.094, 9.507, 14.8], [9.165, 9.758, 13.51], [4.012, 0.184, 13.477], [4.203, 6.693, 17.034], [6.169, 7.885, 18.706], [0.707, 7.482, 18.629], [8.774, 3.743, 15.087], [8.592, 5.29, 16.786], [6.613, 0.68, 18.753], [10.295, 10.204, 16.257], [3.216, 10.182, 15.568], [2.43, 5.938, 18.124], [9.469, 10.513, 18.437], [7.104, 5.872, 18.493], [2.336, 9.479, 11.874], [1.235, 9.692, 14.606], [5.203, 9.059, 15.944], [0.656, 0.041, 12.685], [3.195, 4.481, 19.567], [1.142, 7.442, 14.469]]}, "notes_on_the_results": {"known_limit": "Where our DFT code holds a lanthanide's 4f shell in the core, it uses pslibrary's PAW files with an added f projector. That projector was set by agreement with VASP, so a repeat in VASP isn't wholly independent. "}, "run_times": ["melt and quench of 2 cells with the learned potential PET-MAD, 64 runs (164 atoms): 2,499 to 4,549 s each on 4 vCPUs (AMD EPYC, Intel Xeon).", "r²SCAN relaxation in our DFT code, 127 runs (164 atoms): 147 to 1,082 s each on 16 vCPUs (AMD EPYC, Intel Xeon).", "HSE06 single point in our DFT code, 4 runs (164 atoms): 562 to 1,181 s each on 16 vCPUs (AMD EPYC, Intel Xeon)."]}